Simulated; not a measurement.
{"material": "amorphous Ge₆₀Bi₃₄Si₆ oxide", "family": "optical oxide films and glasses", "design": {"base": "Ge", "second": "Si", "second_percent": 6, "third": "Bi", "third_percent": 34, "fourth": null, "fourth_percent": 0}, "nominal_atomic_percent": {"Bi": 12.01, "Ge": 21.2, "O": 64.66, "Si": 2.12}, "method": "One cell of this glass, which learned potentials quenched from the melt and DFT then relaxed. One cell's values scatter about the glass's. Springs kept the hot anions from pairing. So fast a quench leaves more disorder than a real glass has, and the composition may really crystallise or unmix. VASP then calculated the cells in r²SCAN+rVV10 at one k-point, without spin. A cell counts as relaxed if no force is over 0.15 eV/Å. A learned potential proposes how the ions follow a strain or a field, and directions in which it slides are pinned. That can leave one cell's modulus a fifth too high. The moduli are Voigt's averages, an upper bound. Neighbours are counted within 1.32 times the cation's usual distance to its three nearest anions, and their means are over the cations. The mean bond length averages each kind of bond's median. The formation energy is from the elements' crystals and molecules, whose runs had their own cutoff and k-meshes, with no correction. The electrons' responses are plain r²SCAN's. The spectrum is of independent electrons on a finer mesh, with the empty bands raised by HSE06's shift. Tauc's line is fitted where α is 30,000 to 200,000 per cm, and no gap is given where it ends well below the cells' lowest transitions. The index is at 633 nm, from ε∞ in a finite field, with that spectrum's dispersion.", "check_against_measurements": {"summary": "Against measurements on dense films and bulk glasses of oxides and oxynitrides, this method's mean error, and its root-mean-square error in a change, were: density 1% low and 5% (45 cases); Young's modulus 18% low and 21% (29 cases); index 1% high and 3% (34 cases); dielectric constant κ 3% low and 37% (76 cases); Tauc gap 13% low and 23% (31 cases, and 1 with no value). Over amorphous materials of all sorts, they were 1% high and 2% for 50 bond lengths, and 1% high and 13% for 53 coordination numbers. No formation energy or thermal conductivity was compared.", "properties": {"density": {"bar": "met", "least_change_taken_as_resolved": "12%"}, "Young's modulus": {"bar": "missed, with an error in a change of 21% (23% among films), against a bar of 11% and 64% for predicting no change", "least_change_taken_as_resolved": "26%"}, "refractive index": {"bar": "missed, with an error in a change of 4.1% among films, against a bar of 3.5% and 19% for predicting no change", "least_change_taken_as_resolved": "7%"}, "dielectric constant κ": {"bar": "missed, with an error in a change of 37% (45% among films), against a bar of 15% and 90% for predicting no change", "least_change_taken_as_resolved": "57%"}, "Tauc gap": {"bar": "missed, with an error in a change of 23%, against a bar of 9% and 39% for predicting no change", "least_change_taken_as_resolved": "26%"}, "mean bond length": {"bar": "missed, with an error in a change of 2.7% among films, against a bar of 2% and 22% for predicting no change", "least_change_taken_as_resolved": "4%"}, "mean coordination number": {"bar": "missed, with an error in a change of 13% (15% among films), against a bar of 10% and 69% for predicting no change", "least_change_taken_as_resolved": "17%"}}}, "atoms_in_the_cell": {"Bi": 12, "Ge": 21, "O": 64, "Si": 2}, "density_g_per_cm3": 5.674, "youngs_modulus_gpa": 47.123, "mean_coordination": 4.6, "mean_bond_length_angstrom": 1.978, "formation_energy_ev_per_atom": -1.686, "bulk_modulus_gpa": 32.793, "shear_modulus_gpa": 18.692, "failures": [], "structure_from_the_learned_potential": {"cubic_cell_side_angstrom": 11.618, "positions_angstrom": {"Bi": [[1.414, 3.145, 8.25], [4.855, 2.571, 0.478], [8.173, 3.651, 10.499], [4.141, 4.511, 3.896], [8.202, 6.777, 4.496], [10.666, 8.729, 1.929], [8.456, 0.61, 1.75], [10.469, 11.301, 7.943], [11.554, 4.794, 5.11], [2.114, 11.004, 0.419], [2.307, 6.692, 6.774], [1.252, 10.579, 5.746]], "Ge": [[7.907, 8.598, 8.244], [5.853, 6.336, 7.291], [0.665, 5.759, 1.367], [9.266, 3.124, 7.397], [4.813, 8.413, 4.95], [3.403, 11.209, 9.121], [1.846, 7.87, 3.633], [11.286, 2.657, 1.767], [5.326, 10.611, 0.556], [8.517, 6.005, 1.028], [6.118, 7.868, 1.891], [5.113, 0.995, 7.705], [9.448, 10.347, 4.417], [3.335, 6.938, 1.024], [0.359, 6.138, 9.859], [1.492, 1.878, 3.479], [7.218, 3.425, 2.457], [6.85, 3.844, 5.535], [10.82, 7.713, 7.622], [2.394, 8.457, 10.057], [4.834, 3.821, 8.964]], "O": [[9.754, 5.487, 4.406], [10.037, 1.816, 0.948], [10.834, 3.687, 6.81], [2.453, 5.436, 1.395], [4.787, 0.53, 1.165], [0.446, 6.824, 2.735], [5.175, 3.41, 5.392], [6.923, 8.049, 0.248], [2.626, 3.083, 3.959], [5.893, 7.794, 3.755], [3.487, 7.429, 10.982], [0.66, 9.096, 4.005], [1.278, 1.833, 1.67], [6.837, 10.606, 11.283], [2.187, 6.399, 4.599], [10.021, 6.816, 1.229], [9.521, 1.617, 8.217], [8.427, 8.979, 9.846], [9.106, 7.912, 7.146], [1.645, 0.323, 4.13], [5.93, 3.779, 10.333], [10.509, 10.735, 5.739], [9.421, 8.681, 3.751], [9.043, 9.653, 0.718], [8.158, 2.846, 6.03], [4.952, 6.571, 1.554], [0.592, 0.463, 7.275], [3.262, 3.328, 9.436], [2.659, 8.204, 2.047], [3.177, 8.843, 4.662], [2.039, 4.623, 6.865], [11.39, 4.288, 1.159], [0.47, 4.442, 9.641], [6.489, 7.597, 8.285], [7.101, 4.597, 3.935], [5.348, 3.534, 2.363], [3.902, 10.136, 11.254], [0.067, 6.645, 6.508], [5.529, 9.558, 1.951], [11.456, 2.67, 3.566], [0.067, 9.194, 7.653], [7.91, 2.021, 3.234], [7.778, 10.662, 4.877], [4.758, 6.986, 6.062], [2.262, 0.391, 10.191], [1.252, 9.376, 11.005], [3.414, 0.46, 7.499], [7.581, 6.839, 2.319], [6.936, 2.478, 0.788], [8.489, 4.233, 8.492], [7.597, 10.157, 7.5], [5.58, 2.661, 7.865], [0.625, 6.671, 11.494], [6.201, 0.482, 6.457], [1.646, 7.136, 9.094], [4.728, 5.413, 8.225], [8.109, 5.686, 10.989], [5.111, 0.154, 9.292], [10.564, 6.87, 9.154], [7.046, 5.419, 6.421], [5.551, 9.639, 5.925], [9.917, 11.257, 3.021], [3.085, 9.49, 8.781], [8.509, 4.359, 1.664]], "Si": [[6.799, 10.631, 6.159], [7.839, 9.285, 11.344]]}}, "structure_relaxed_by_dft": {"cubic_cell_side_angstrom": 11.438, "positions_angstrom": {"Bi": [[1.307, 3.029, 8.218], [4.739, 2.331, 0.34], [8.169, 3.549, 10.281], [4.073, 4.632, 3.659], [8.088, 6.791, 4.4], [10.675, 8.684, 2.066], [8.335, 0.436, 1.682], [10.234, 11.211, 7.995], [11.433, 4.767, 5.004], [2.188, 10.822, 0.691], [2.367, 6.548, 6.798], [1.369, 10.558, 5.964]], "Ge": [[7.829, 8.604, 8.026], [5.842, 6.296, 7.188], [0.363, 5.726, 1.435], [9.068, 3.162, 7.23], [4.828, 8.205, 4.733], [3.372, 10.982, 9.222], [1.964, 7.876, 3.623], [11.093, 2.47, 1.751], [5.269, 10.318, 0.551], [8.553, 5.815, 1.016], [5.953, 7.524, 1.665], [4.966, 0.921, 7.575], [9.527, 10.344, 4.41], [3.145, 6.742, 0.894], [11.435, 6.003, 9.722], [1.497, 1.916, 3.542], [7.014, 3.179, 2.351], [6.686, 3.842, 5.377], [10.647, 7.652, 7.39], [2.038, 8.345, 9.902], [4.821, 3.758, 8.851]], "O": [[9.477, 5.324, 4.55], [9.915, 1.624, 0.815], [10.688, 3.609, 6.682], [2.179, 5.331, 1.302], [4.532, 0.317, 1.245], [0.576, 6.798, 2.861], [4.956, 3.621, 5.361], [6.68, 7.858, 11.427], [2.386, 3.36, 3.843], [5.528, 7.202, 3.506], [3.195, 7.264, 10.677], [0.779, 9.148, 3.927], [1.299, 1.656, 1.724], [6.818, 10.457, 11.166], [2.433, 6.415, 4.588], [9.998, 6.438, 1.754], [9.29, 1.733, 8.218], [8.404, 8.971, 9.618], [8.954, 7.968, 6.806], [1.909, 0.537, 4.436], [5.924, 3.765, 10.231], [10.501, 10.84, 5.758], [9.414, 8.627, 3.875], [8.897, 9.241, 0.769], [7.925, 2.764, 5.92], [4.806, 6.248, 1.199], [0.614, 0.582, 7.472], [3.239, 3.304, 9.348], [2.743, 8.096, 1.981], [3.283, 8.934, 4.552], [1.897, 4.513, 6.774], [11.121, 4.118, 1.2], [0.182, 4.302, 9.568], [6.446, 7.573, 8.187], [6.929, 4.439, 3.722], [5.169, 3.272, 2.235], [3.88, 9.894, 10.972], [0.157, 6.709, 6.241], [5.494, 9.239, 1.928], [11.199, 2.507, 3.556], [11.434, 9.165, 7.642], [7.882, 1.894, 3.16], [7.904, 10.927, 4.768], [4.693, 6.996, 6.055], [2.348, 0.493, 10.317], [1.076, 9.331, 10.973], [3.252, 0.44, 7.548], [7.519, 6.757, 2.128], [6.807, 2.056, 0.738], [8.241, 4.288, 8.286], [7.513, 10.202, 7.337], [5.53, 2.564, 7.741], [0.271, 6.629, 11.33], [5.777, 0.325, 6.148], [1.268, 7.043, 8.925], [4.716, 5.348, 8.1], [8.593, 5.634, 10.734], [5.112, 0.086, 9.162], [10.13, 6.693, 8.777], [7.004, 5.454, 6.194], [6.099, 9.191, 5.401], [10.061, 11.001, 2.883], [2.79, 9.383, 8.65], [8.126, 4.147, 1.36]], "Si": [[6.811, 10.554, 5.894], [7.739, 9.053, 11.121]]}}, "run_times": ["melt and quench on the learned potential PET-MAD-S 1.6 (with VASP's single points, to correct its pressure), 6 runs (99 atoms): 3,574 to 11,416 s each on 4 vCPUs (AMD EPYC, Intel Xeon).", "r²SCAN+rVV10 relaxation in VASP, 6 runs (99 atoms): 1,096 to 3,028 s each on 16 vCPUs (AMD EPYC, Intel Xeon).", "r²SCAN response to a field in VASP, 4 runs (99 atoms): 1,212 to 4,879 s each on 16 vCPUs (AMD EPYC, Intel Xeon).", "r²SCAN response to a field in VASP (again, by damped steps, as the Born charges had missed their sum rule), with no result: 6,289 s on 16 vCPUs (AMD EPYC).", "r²SCAN+rVV10 elastic constants in VASP, with no result: 2,558 s on 16 vCPUs (Intel Xeon).", "HSE06 levels in VASP, 4 runs (99 atoms): 268 to 657 s each on 16 vCPUs (AMD EPYC, Intel Xeon).", "r²SCAN optical spectrum in VASP, 4 runs (99 atoms): 629 to 1,458 s each on 16 vCPUs (AMD EPYC, Intel Xeon).", "r²SCAN response to a field in VASP (again, by damped steps, as the Born charges had missed their sum rule), 3 runs (99 atoms): 1,740 to 3,308 s each on 16 vCPUs (AMD EPYC, Intel Xeon).", "r²SCAN+rVV10 force constants in VASP, 3 runs (99 atoms): 876 to 1,804 s each on 16 vCPUs (AMD EPYC, Intel Xeon).", "r²SCAN+rVV10 elastic constants in VASP, 5 runs (99 atoms): 1,409 to 2,586 s each on 16 vCPUs (AMD EPYC, Intel Xeon)."]}